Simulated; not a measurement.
{"formula": "CaLa2Bi2", "space_group": "P4/mbm", "property": "optical response and colour of a metal", "method": {"name": "r²SCAN+rVV10", "program": "dft", "known_error": "In our tests on 21 metals, its reflectance near 633 nm missed the measured one by 4 percentage points in the median, but by 19 to 28 in copper, TiN and AuAl₂, and in an earlier test by 38 in VN."}, "notes": ["The spectrum is that of independent particles, without local fields or spin–orbit coupling. The free electrons' damping isn't calculated, but taken as 0.1 eV. The transitions between bands are smeared by 0.1 eV, and their lifetimes, which would smooth peaks and dips, are left out.", "A reflectance is a flat surface's at normal incidence, and the colour is that of its mirror reflection in daylight. They and ε are means over polarisations. The film is free-standing and has that mean ε, and the sunlight is AM1.5G. The sphere is far smaller than the wavelength, and a value for a range is a mean over photon energy. The dip is the lowest clear local minimum from 390 to 750 nm, and its place is only rough.", "r²SCAN+rVV10 misplaces the f levels of La, so the transitions from or to them are unreliable."], "caution": "Some of these results are doubtful; see the notes after them.", "values": {"unscreened_plasma_energy_of_free_electrons_eV": null, "polarisation_of_plasmon_and_onset": "none, as they are those of the mean ε", "lowest_plasmon_eV": null, "interband_onset_eV": null, "reflectance_percent": {"450 nm": 39, "550 nm": 38, "633 nm": 39, "650 nm": 39}, "permittivity_at_633_nm": {"ε1": 8.7, "ε2": 12}, "dip_in_reflectance": {"wavelength_nm": 700, "reflectance_percent": 38}, "interband_ε2": {"0.5 eV": 13, "0.75 eV": 16, "1 eV": 16, "1.25 eV": 14, "1.5 eV": 13, "2 eV": 12, "3 eV": 12, "5 eV": 8.8}, "colour_CIELAB": {"L*": 69, "a*": 0, "b*": -2, "C*": 2}, "sunlight_absorbed_by_an_opaque_piece_percent": 59, "daylight_through_a_10_nm_film_percent": 35, "width_of_hyperbolic_range_eV": 0.0, "absorption_of_a_small_sphere_in_water_um2_per_um3": {"400 to 700 nm": 12, "700 to 1350 nm": 5.6}, "mean_interband_ε2_from_800_to_2500_nm": 15}, "structure": {"cell": {"a": 8.683, "c": 4.479}, "sites": [["Ca", "2a", 0, 0, 0], ["La", "4h", 0.1527, 0.6527, 0.5], ["Bi", "4g", 0.3474, 0.8474, 0]], "relaxed_in": "r²SCAN+rVV10", "starting_structure": "a calculated one from the Open Quantum Materials Database"}, "ground_state": {"method": "r²SCAN+rVV10", "program": "dft", "energy_above_hull_meV_per_atom": 5, "magnetic_order": "none"}, "notes_on_the_results": {"notes": ["In this method it is a semimetal, whose few free carriers depend on how the Fermi level is smeared. Their plasma energy comes out about 1.4 eV (1.5 across c and 1.2 along c), which is too rough to count as a value, and the plasmon gets none either.", "Up to 8 eV, the mean ε₂ of the transitions between bands has local peaks of 16 at 0.9 eV and 14 at 3.3 eV. It is already over 1 at 0.3 eV, the lowest energy that is looked at, so no onset is given.", "At 633 nm, depending on the polarisation, it reflects 38% across c and 42% along c, a contrast of 4 points.", "The absorption of a small sphere of it in water has no strong, clear peak between 0.5 and 5 eV, but rises to 60 μm² per μm³ by 5 eV. The sphere's plasmon needs ε₁ near −3.5 and a small ε₂.", "From 4.26 eV to 4.33 eV, ε₁ is negative for one polarisation and positive for another. But to count as hyperbolic it has to be larger in size than ε₂ in both, and no such range is 0.05 eV wide. Within that stretch it comes nearest at 4.29 eV, where ε is −0.56 + 12i across c and 0.49 + 12i along c."]}, "run_times": {"this_property": ["r²SCAN+rVV10 single point with independent-particle optics (10 atoms, 180 k-points, 45-point k-mesh for the optics, 212 bands, k·p interpolation between the k-points): 1.9 min on 4 vCPUs (AMD EPYC)."]}}